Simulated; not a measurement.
{"formula": "Sr2IrIn8", "space_group": "P4/mmm", "property": "surface energy and work function", "of": {"face": "(0 0 1)", "terminations": ["SrIn, with 2 In at 2.32 Å beneath it as cut", "2 In, with SrIn at 2.47 Å beneath it as cut"]}, "method": {"name": "r²SCAN on a slab", "program": "dft", "known_error": "In our r²SCAN tests, work functions were 0.2 eV too low on average and up to 0.7 (37 faces of 16 crystals), and five elements' mean surface energies within 21% of measurement; compounds' are untested."}, "notes": ["The surface stress is rough: in our test on one face of a metal, it went from 0.8 to 1.9 N/m with the mesh and the thickness.", "The cut breaks 17.7 In–In (3.44 Å) and 17.7 Sr–In (3.41 Å) bonds per nm², for the two new faces together.", "The slab's two sides differ, so its energy and stress are their means, and any pair of numbers is in the order of the terminations.", "The slab is bare and stoichiometric. A learned potential (PET-OMat) chose its cut and starting positions, from which r²SCAN relaxed it, with its middle held. A reconstruction may have been missed, and no other thickness was tried.", "The values leave out spin–orbit coupling."], "structure": {"cell": {"a": 4.753, "c": 12.507}, "sites": [["Sr", "2g", 0, 0, 0.3043], ["Ir", "1a", 0, 0, 0], ["In", "2e", 0, 0.5, 0.5], ["In", "2h", 0.5, 0.5, 0.3006], ["In", "4i", 0, 0.5, 0.1173]], "relaxed_in": "r²SCAN", "starting_structure": "a calculated one from the Alexandria database", "slab": {"atoms": 11, "thickness_A": 12.5, "surface_cell": {"a": 4.75, "b": 4.75, "gamma": 90.0}}}, "values": {"mean_surface_energy_J_per_m2": 0.57, "work_function_eV": [2.89, 3.99], "mean_tensile_surface_stress_averaged_over_directions_N_per_m": 1.0, "outer_atoms_move_out_from_slab_middle_A": [{"In": -0.21, "Sr": 0.19}, {"In": -0.02}]}, "ground_state": {"method": "r²SCAN", "program": "dft", "energy_above_hull_meV_per_atom": 57, "magnetic_order": "none"}, "run_times": {"this_property": ["The learned potential PET-OMat, first guess at the structure, which DFT may not use (11 atoms): 8 s on 4 vCPUs (AMD EPYC).", "The learned potential PET-OMat, screening and relaxations of candidate slabs, 3 runs (at most 112 atoms): from 25 s (1 face) to 5.9 min (13 faces) on 16 vCPUs (AMD EPYC), summing to 7.5 min.", "r²SCAN relaxation in a fixed cell, 4 runs (cell with vacuum): from 18 s (11 atoms, 64 k-points, 4 steps) to 2.0 min (33 atoms, 24 k-points, 8 steps) on 16 vCPUs, summing to 4.4 min.", "r²SCAN single point (11 atoms, 144 k-points, cell with vacuum): 60 s on 4 vCPUs (Intel Xeon).", "r²SCAN single point, 7 runs: from 11 s (11 atoms, 840 k-points) to 3.1 min (66 atoms, 30 k-points, cell with vacuum) on 16 vCPUs, summing to 9.3 min.", "Together these used 5.7 vCPU-hours.", "These runs were for 4 cuts of its faces together."]}}